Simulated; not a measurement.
{"formula": "ScIn(BO3)2", "space_group": "R-3", "property": "infrared spectrum", "method": {"name": "r²SCAN, from the harmonic vibrations at Γ and the Born charges", "program": "dft", "known_error": "In our tests of r²SCAN on 200 measured infrared and Raman lines of 41 crystals, half of the frequencies were within 1.6% and nine in ten within 7%, soft ones worst, but no intensity was compared with a measurement."}, "notes": ["By symmetry, the optical modes are 4Ag + 4Eg, seen in Raman spectra alone; and 5Au + 5Eu, seen in infrared spectra alone.", "Only a few kinds of bond are examined in naming a mode's motion, so it may also stretch others.", "The lines are at their harmonic, transverse frequencies. Stability away from Γ wasn't calculated. Intensities are areas, averaged over directions and for a mole of the formula as it's written. A relative one has the largest as 100, and is null where symmetry forbids the line. Brackets give the direction of the field that is absorbed. Only the main shares of the kinetic energy are given.", "The remaining notes are on the crystal's structure and ground state.", "The gap in r²SCAN is typically 20 to 30% too narrow, by our tests."], "values": {"infrared_active_lines": 10, "strongest_line_cm-1": 1226, "its_intensity_km_per_mol": 5633, "total_intensity_km_per_mol": 9640, "highest_polar_longitudinal_frequency_cm-1": 1386, "lines": [{"frequency_cm-1": 175, "symmetry": "Eu (⊥ c)", "relative_intensity": 4, "raman_active": false, "kinetic_energy": "O 49%, In 33%, Sc 16%"}, {"frequency_cm-1": 191, "symmetry": "Au (∥ c)", "relative_intensity": 6, "raman_active": false, "kinetic_energy": "O 60%, In 33%"}, {"frequency_cm-1": 241, "symmetry": "Eg", "relative_intensity": null, "raman_active": true, "kinetic_energy": "O 88%", "motion": "shifts BO₃ groups"}, {"frequency_cm-1": 248, "symmetry": "Eu (⊥ c)", "relative_intensity": 5, "raman_active": false, "kinetic_energy": "O 40%, Sc 40%, In 20%"}, {"frequency_cm-1": 306, "symmetry": "Ag", "relative_intensity": null, "raman_active": true, "kinetic_energy": "O 86%", "motion": "shifts BO₃ groups"}, {"frequency_cm-1": 314, "symmetry": "Au (∥ c)", "relative_intensity": 0, "raman_active": false, "kinetic_energy": "Sc 57%, In 24%, O 18%"}, {"frequency_cm-1": 353, "symmetry": "Eu (⊥ c)", "relative_intensity": 30, "raman_active": false, "kinetic_energy": "O 60%, Sc 27%", "motion": "stretches Sc–O"}, {"frequency_cm-1": 376, "symmetry": "Eg", "relative_intensity": null, "raman_active": true, "kinetic_energy": "O 96%", "motion": "turns BO₃ groups"}, {"frequency_cm-1": 397, "symmetry": "Au (∥ c)", "relative_intensity": 9, "raman_active": false, "kinetic_energy": "O 65%, Sc 25%", "motion": "turns BO₃ groups"}, {"frequency_cm-1": 481, "symmetry": "Ag", "relative_intensity": null, "raman_active": true, "kinetic_energy": "O 76%, B 24%", "motion": "turns BO₃ groups"}, {"frequency_cm-1": 637, "symmetry": "Eg", "relative_intensity": null, "raman_active": true, "kinetic_energy": "O 92%", "motion": "bends BO₃ groups"}, {"frequency_cm-1": 645, "symmetry": "Eu (⊥ c)", "relative_intensity": 5, "raman_active": false, "kinetic_energy": "O 91%", "motion": "bends BO₃ groups"}, {"frequency_cm-1": 714, "symmetry": "Au (∥ c)", "relative_intensity": 11, "raman_active": false, "kinetic_energy": "B 77%, O 23%", "motion": "bends BO₃ groups"}, {"frequency_cm-1": 746, "symmetry": "Ag", "relative_intensity": null, "raman_active": true, "kinetic_energy": "B 62%, O 38%", "motion": "bends BO₃ groups"}, {"frequency_cm-1": 937, "symmetry": "Ag", "relative_intensity": null, "raman_active": true, "kinetic_energy": "O 100%", "motion": "stretches B–O symmetrically"}, {"frequency_cm-1": 939, "symmetry": "Au (∥ c)", "relative_intensity": 0, "raman_active": false, "kinetic_energy": "O 99%", "motion": "stretches B–O symmetrically"}, {"frequency_cm-1": 1226, "symmetry": "Eu (⊥ c)", "relative_intensity": 100, "raman_active": false, "kinetic_energy": "B 75%, O 25%", "motion": "stretches B–O antisymmetrically"}, {"frequency_cm-1": 1237, "symmetry": "Eg", "relative_intensity": null, "raman_active": true, "kinetic_energy": "B 76%, O 24%", "motion": "stretches B–O antisymmetrically"}]}, "structure": {"cell": {"a": 4.804, "c": 15.387}, "sites": [["Sc", "3a", 0, 0, 0], ["In", "3b", 0, 0, 0.5], ["B", "6c", 0, 0, 0.2503], ["O", "18f", 0.0084, 0.2907, 0.7493]], "relaxed_in": "r²SCAN", "starting_structure": "a calculated one, made by putting other elements into a structure from the Materials Project or the Crystallography Open Database and relaxing it with the learned potential PET-OMat"}, "ground_state": {"method": "r²SCAN", "program": "dft", "energy_above_hull_meV_per_atom": 0, "magnetic_order": "none"}, "notes_on_the_results": {"notes": ["The Born charges, as means over directions and each element's atoms, are 3.99 for Sc, 3.53 for In, 2.27 for B and −2.01 for O. A line's dipole needn't follow from the mean Born charges, since their principal values run from 0.80 to 3.00 for B and from −2.77 to −1.15 for O."]}, "run_times": {"this_property": ["r²SCAN DFPT Γ-point phonons, permittivity and Born charges with their ground state (10 atoms, 100 k-points, further k-points of its own for the field's response): 15 s on 16 vCPUs (AMD EPYC)."]}}